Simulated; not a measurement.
{"formula": "LaHPo", "space_group": "P-6m2", "property": "point defect", "of": {"defect": "Zr on La's site"}, "method": {"name": "DD-RSH-CAM supercell at one k-point, with the atoms held where r²SCAN left them after a search in PBEsol, and corrected for its size", "program": "VASP 6.6.1, with our DFT code for the band gap and the permittivities, and pydefect 0.10.1 for the correction", "known_error": "Seventeen donors' levels were 0.19 eV from measured ones on average, but the six deeper than 0.1 eV were 0.4 off and the worst 1.7."}, "notes": ["Charges from +1 to −1 were calculated, in a supercell of 48 atoms whose images lie 11.4 Å apart. There, at one mean-value k-point, away from Γ, VASP relaxed ten defect structures with PBEsol, and then, with r²SCAN, the best at each charge that the defect held. A relaxation stops, often at its first step in the second functional, once it is predicted to gain under 4 meV more in the first or 8 meV in the second, and that gain is counted. One that runs out of steps may have up to 50 meV left. The size correction (after Kumagai and Oba) uses a static permittivity of 14.4 to 16.9 by axis.", "Where Zr has a partly filled d or f shell, its levels are less sure, since its structures and spins come from semilocal functionals, and a hybrid too can misplace such a shell. Much of the conduction-band bottom lies on La, whose 4f levels r²SCAN misplaces, so the defect's levels are less sure than usual.", "Only the nearest neighbours are listed, so longer bonds may be left out.", "The remaining notes are on the crystal's structure and ground state.", "Nearly all the compounds of Po from which the hull is built are copies of like elements' compounds, so a missing competing phase is likelier than usual.", "Without spin–orbit coupling, the gap in r²SCAN of a compound of Pb, Bi or Po can be far wider than the real one, as it is in PbTe and Bi₂Te₃.", "With spin–orbit coupling a gap in r²SCAN is usually too narrow, so it needn't be nearer the real one than the gap without."], "values": {"host_band_gap_eV": 2.31, "stable_charges": [1, 0], "transition_levels": [{"charges": "+1/0", "above_valence_band_eV": 2.22, "below_conduction_band_eV": 0.09}]}, "structure": {"cell": {"a": 4.294, "c": 4.568}, "sites": [["La", "1a", 0, 0, 0], ["H", "1c", "1/3", "2/3", 0], ["Po", "1f", "2/3", "1/3", 0.5]], "relaxed_in": "r²SCAN", "starting_structure": "a guess, made by putting other elements into another crystal's structure, with its cell estimated from like compounds, by learned potentials and a fit to DFT's volumes"}, "ground_state": {"method": "r²SCAN", "program": "our DFT code", "energy_above_hull_meV_per_atom": 0, "magnetic_order": "none"}, "notes_on_the_results": {"notes": ["VASP then ran DD-RSH-CAM on three of the defect's structures and on the perfect cell, with the atoms held. Those are the states that were stable in r²SCAN or might become so, with any other spin that lay lowest in PBEsol but that neither of the two could hold, and the hybrid hasn't tested any other charge. The valence-band top is the perfect cell's highest level, moved by r²SCAN's step from its k-point to the true top, and the gap of 2.3 eV is DD-RSH-CAM's by our DFT code. These values leave out spin–orbit coupling, which narrows the ground state's gap by 0.59 eV. DD-RSH-CAM's share of exact exchange falls from 100% at short range to 10% at long range, which is the inverse of the crystal's electronic permittivity, and is half way between at 0.4 Å.", "As the Fermi level rises through the gap, the defect's charge goes from +1 to 0. (+1/0) lies 2.22 eV above the valence-band top and 0.09 eV below the conduction-band bottom. No negative state was found to be stable in the gap (though the crossing (0/−1) lies only 0.34 eV inside the conduction band).", "Counting from the valence-band top, the study from r²SCAN's energies, in HSE06's gap of 2.2 eV, has (+1/0) at 2.22 eV. That puts (+1/0) 0.02 eV below HSE06's conduction-band bottom.", "At a charge of +1, it has 3 H at 2.06 Å and 6 Po at 3.26 Å, where La had 3 H at 2.48 Å and 6 Po at 3.37 Å. At a charge of 0, with one unpaired electron and 86% of the atoms' spin on one Zr, it has 2 H at 2.05 Å and 6 Po at 3.12 to 3.35 Å, where La had 3 H at 2.48 Å and 6 Po at 3.37 Å (of which 1 H is now 3.11 Å away), and lies 0.3 Å off the site."]}, "run_times": {"this_property": ["Our DFT code, r²SCAN DFPT permittivity and Born charges with their ground state (3 atoms, 294 k-points, 384-point k-mesh for the field's response in a reduced basis, 1,440-point k-mesh for the sum of the electric susceptibility): 98 s on 4 vCPUs (Intel Xeon).", "Our DFT code, RPA@r²SCAN dielectric matrix at one q-point with its ground state (3 atoms, 2×2×2 k-mesh, 655 empty bands, 150 eV screening cutoff): 9 s on 4 vCPUs (Intel Xeon).", "Our DFT code, DD-RSH-CAM single point (3 atoms, 135 k-points): 18 s on 16 vCPUs (Intel Xeon).", "Our DFT code, DD-RSH-CAM's screened stand-in single point with band energies (3 atoms, 135 k-points, bands at 4 k-points): 26 s on 16 vCPUs (Intel Xeon).", "Our DFT code, r²SCAN single point (3 atoms, 135 k-points): 2 s on 4 vCPUs (Intel Xeon).", "Our DFT code, HSE06 single point with band energies (3 atoms, 135 k-points, bands at 4 k-points): 14 s on 16 vCPUs (AMD EPYC).", "Our DFT code, r²SCAN single point with band energies (3 atoms, 7×7×7 k-mesh, bands at 4 k-points): 3 s on 4 vCPUs (AMD EPYC).", "Our DFT code, r²SCAN DFPT Γ-point phonons, permittivity and Born charges with their ground state (3 atoms, 294 k-points, 384-point k-mesh for the field's response in a reduced basis, 1,440-point k-mesh for the sum of the electric susceptibility): 73 s on 4 vCPUs (AMD EPYC).", "pydefect, finite-size charge corrections, 12 runs: 2 to 3 s each on 4 vCPUs (AMD EPYC), summing to 27 s.", "Its runs, timed or not, include those on the perfect crystal, and the semilocal search for the defect's structures."]}}